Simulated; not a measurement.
{"formula": "Zr2Ru5AlSi2", "space_group": "P4/mbm", "property": "plasma frequency and Fermi velocity", "method": {"name": "r²SCAN", "program": "The DFT code and BoltzTraP2 26.3.1", "known_error": "In our tests on 28 metals, its plasma frequencies missed the measured ones by 13% in the median and were mostly too high, most of all in the magnets Fe and FeSn, at 1.7 and 2.6 times the measured."}, "notes": ["BoltzTraP2 interpolated the bands from 1215 irreducible k-points. The sums over the Fermi surface are at 300 K, without spin–orbit coupling. The plasma frequency is Drude's, unscreened. All electrons are taken to have one mean free path λ, which isn't calculated. Correlations that make electrons heavier are left out."], "structure": {"cell": {"a": 9.699, "c": 3.183}, "sites": [["Zr", "4g", 0.1739, 0.6739, 0], ["Ru", "2c", 0, 0.5, 0.5], ["Ru", "8j", 0.0666, 0.2072, 0.5], ["Al", "2a", 0, 0, 0], ["Si", "4g", 0.3721, 0.8721, 0]], "relaxed_in": "r²SCAN", "starting_structure": "a calculated one from the Alexandria database"}, "values": {"plasma_frequency_eV": 2.44, "rms_fermi_velocity_1e5_m_per_s": 3.28, "resistivity_times_mean_free_path_1e-16_ohm_m2": 31.3, "lowest_plasma_frequency_eV": 1.48, "highest_plasma_frequency_eV": 3.67, "resistivity_times_mean_free_path_along_best_axis_1e-16_ohm_m2": 16.0, "resistivity_times_mean_free_path_along_worst_axis_1e-16_ohm_m2": 59.7}, "ground_state": {"method": "r²SCAN", "program": "dft", "energy_above_hull_meV_per_atom": 0, "magnetic_order": "none"}, "notes_on_the_results": {"notes": ["The plasma frequency is 1.48 eV in the ab plane and 3.67 along c, with a root mean square of 2.44. On their own k-mesh, these sums have 0.32 states per eV and atom at the Fermi level.", "The resistivity times λ is 59.7 × 10⁻¹⁶ Ω m² in the ab plane and 16.0 along c, with a harmonic mean of 31.3."]}, "run_times": {"this_property": ["r²SCAN single point with band energies, 10 runs (20 atoms, 144 k-points): from 14 s (bands at 42 k-points) to 49 s (bands at 607 k-points) on 16 vCPUs (AMD EPYC), summing to 5.5 min.", "BoltzTraP2, band interpolation and Boltzmann transport, 5 runs (20 atoms, 11 bands): from 2 s (42 irreducible k-points) to 12 s (1,215 irreducible k-points) on 4 vCPUs (Intel Xeon), summing to 24 s.", "Together these used 90 vCPU-minutes."]}}